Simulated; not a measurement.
{"formula": "La3Bi5O12", "space_group": "I-43m", "property": "electronic permittivity and Born charges", "method": {"name": "HSE06 perturbation theory, with the ions held, on the structure from r²SCAN", "program": "dft", "known_error": "In our tests of HSE06 on 19 crystals without moments, the electronic permittivity was typically 2% from the measured one, and at worst 35% too low."}, "notes": ["The indices and the reflectance, at normal incidence, hold well below the gap and above the vibrations, and the polarisability is by Clausius and Mossotti's relation.", "Tensors have x along a and y in the plane of a and b, and a Born tensor is that of the atom at its site's listed position, with a row for each direction of the field. An element's sites are numbered in the structure's order.", "The structure's stability wasn't tested in HSE06.", "The values leave out spin–orbit coupling.", "The remaining notes are on the crystal's structure and ground state.", "With spin–orbit coupling a gap in r²SCAN is usually too narrow, so it needn't be nearer the real one than the gap without."], "caution": "The crystal's structure or ground state is in some doubt; see the notes after the results.", "structure": {"cell": {"a": 11.355}, "sites": [["La", "12d", 0.25, 0.5, 0], ["Bi", "8c", 0.2446, 0.2446, 0.2446], ["Bi", "12e", 0.2786, 0, 0], ["O", "24g", 0.1032, 0.1032, 0.3884], ["O", "24g", 0.1359, 0.1359, 0.6621]], "relaxed_in": "r²SCAN", "starting_structure": "a guess, made by putting other elements into another crystal's structure, and relaxing or resizing it with learned potentials"}, "values": {"electronic_permittivity": 4.46, "refractive_index": 2.11, "principal_refractive_indices": [2.112, 2.112, 2.112], "birefringence": 0.0, "reflectance_below_the_gap": 0.128, "electronic_polarisability_Å3_per_formula_unit": 46.8, "electronic_permittivity_tensor": [[4.46, 0, 0], [0, 4.46, 0], [0, 0, 4.46]], "born_charges_e": [{"site": "La", "mean": 4.16, "tensor": [[4.82, 0, 0], [0, 3.82, -0.08], [0, 0.08, 3.82]]}, {"site": "Bi1", "mean": 3.9, "tensor": [[3.9, -0.81, -0.81], [-0.81, 3.9, -0.81], [-0.81, -0.81, 3.9]]}, {"site": "Bi2", "mean": 3.51, "tensor": [[1.97, 0, 0], [0, 4.28, -0.65], [0, -0.65, 4.28]]}, {"site": "O1", "mean": -2.58, "tensor": [[-2.73, -0.08, -0.49], [-0.08, -2.73, -0.49], [-0.43, -0.43, -2.28]]}, {"site": "O2", "mean": -2.55, "tensor": [[-2.86, -1.19, -0.03], [-1.19, -2.86, -0.03], [-0.64, -0.64, -1.94]]}]}, "ground_state": {"method": "r²SCAN", "program": "dft", "energy_above_hull_meV_per_atom": 0, "magnetic_order": "none"}, "notes_on_the_results": {"notes": ["The remaining notes are on the crystal's structure and ground state.", "The ground state's band edges weren't searched for again with spin–orbit coupling, so its gap with that may be too wide.", "Without spin–orbit coupling, a wide gap in r²SCAN of an oxide of Bi is typically within about 10% of the measured edge of absorption."]}, "run_times": {"this_property": ["HSE06 single point (40 atoms, 2×2×2 k-mesh): 30 s on 16 vCPUs (AMD EPYC).", "HSE06 DFPT permittivity and Born charges with their ground state (40 atoms, 2×2×2 k-mesh, further k-points of its own for the field's response): 95 s on 32 vCPUs (AMD EPYC).", "Together these used 59 vCPU-minutes."]}}